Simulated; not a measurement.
{"formula": "Sr(N3)Br", "space_group": "P2_1/m", "property": "band gap", "method": {"name": "HSE06, without phonons or spin–orbit coupling, but for the values that name the coupling", "program": "dft"}, "notes": ["The change that spin–orbit coupling makes to the gap is from HSE06 made self-consistent with it.", "Coordinates of k are in the reciprocal axes of the conventional cell.", "The remaining notes are on the crystal's structure and ground state.", "r²SCAN makes azides too stable beside N₂. So an azide can seem stable though the real one would release energy by giving off N₂."], "values": {"band_gap_eV": 5.2, "gap_type": "indirect, but nearly direct", "valence_top_at": "Γ", "conduction_bottom_at": "zone-boundary point k = (0, 0, 0.5)", "least_direct_gap_eV": 5.22, "least_direct_gap_at": "zone-boundary point k = (0, 0, 0.5)", "band_gap_with_spin_orbit_eV": 5.07, "least_direct_gap_with_spin_orbit_eV": 5.08}, "structure": {"cell": {"a": 5.516, "b": 4.333, "c": 7.783, "beta": 100.91}, "sites": [["Sr", "2e", 0.1798, 0.25, 0.2507], ["N", "2e", 0.1368, 0.25, 0.8863], ["N", "2e", 0.3464, 0.25, 0.8719], ["N", "2e", 0.553, 0.25, 0.8587], ["Br", "2e", 0.7363, 0.25, 0.4456]], "relaxed_in": "r²SCAN", "starting_structure": "a calculated one, made by putting other elements into a structure from the Materials Project or the Crystallography Open Database and relaxing it with the learned potential PET-OMat"}, "ground_state": {"method": "r²SCAN", "program": "dft", "energy_above_hull_meV_per_atom": 43, "band_gap_eV": 4.4, "magnetic_order": "none"}, "notes_on_the_results": {"on_the_method": {"known_error": "In our tests on ten ionic halides to which it gave 4 to 6 eV, HSE06 was 1.1 to 2.6 eV narrower than the measured band gap."}}, "run_times": {"this_property": ["HSE06 single point with band energies (10 atoms, 36 k-points, bands at 5 k-points): 12 s on 16 vCPUs (Intel Xeon).", "r²SCAN+SOC single point with band energies (10 atoms, 36 k-points, with a search for the band edges over many further k-points): 5 s on 16 vCPUs (Intel Xeon).", "HSE06+SOC single point (10 atoms, 36 k-points): 61 s on 16 vCPUs (Intel Xeon).", "Together these used 21 vCPU-minutes."]}}